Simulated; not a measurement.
{"series": "Crystals in Pm-3m with 3 Ni and 1 X in the primitive cell: Hall coefficients", "what_changes": "the element X, and at times its site or the structure's type", "about": "These values are gathered from the members' own records, and the series may have further members that aren't given here. A pair of members is compared in the methods that have both. The methods disagree on it if two put it in opposite orders, each by more than any stated margin, and it's otherwise too close to tell if one is within that margin. Signs are counted likewise. A percentage is null where the mean size is within the margin. Agreement between methods doesn't show that they're right.", "quantities": [{"quantity": "the mean weak-field Hall coefficient at 295 K, for equal mean free paths, in 1e-10 m³/C", "methods_and_checks": [{"for": ["Ni3Al (Pm-3m)"], "about": "Plane-wave PAW DFT, on perfect crystals at zero pressure, some of which may really be disordered, or stable only at another pressure or temperature. The main method is r²SCAN. Every method takes the main one's 0 K lattice. The transport is semiclassical, and the scattering isn't calculated: all states are assumed to have equal paths. The mean is a third of the Hall tensor's trace, and is negative for electrons. Our lab check had no magnet. In 31 nonmagnetic metals our Hall coefficients missed it: for equal paths the main method's differed from the measured ones by a median of about 60%, and had the wrong sign in 6 of the 29 that aren't near zero. Some of those measurements are themselves doubtful."}, {"for": ["Ni3Si (Pm-3m)", "Ni3Ge (Pm-3m)", "Ni3Sn (Pm-3m)"], "about": "Plane-wave PAW DFT, on perfect crystals at zero pressure, some of which may really be disordered, or stable only at another pressure or temperature. The main method is r²SCAN. Every method takes the main one's 0 K lattice. The transport is semiclassical, and the scattering isn't calculated: all states are assumed to have equal paths. The mean is a third of the Hall tensor's trace, and is negative for electrons. Our Hall coefficients missed their lab check, which was fixed beforehand for equal paths. In 15 nonmagnetic compounds at room temperature, two of them silicides and none an aluminide, the main method's differed from the measured ones by a median 59%, with one sign wrong, and 5 of 14 elements' signs were wrong too. For equal times the compounds' differed by 57%, with no sign wrong. With the phonons' own scattering they differed by 39%, with no sign wrong, in the 14 that gave a value. Most of the measurements are of films or were read off figures, and three doubtful ones were left out. Other studies of three of our worst misses, which we looked for only afterwards, differ from those used by up to tenfold and lie nearer to ours, so these figures may overstate our errors up to twofold."}], "members": [{"member": "Ni3Al (Pm-3m)"}, {"member": "Ni3Si (Pm-3m)", "note": "In HSE06 the program warned of a possible lower state, with a gap or unpaired spins, though true metals can get that warning too. None was searched for. The mean Hall coefficient's sign depends on the scattering: r²SCAN's for equal paths is the opposite of that for equal times and the phonons' own scattering in r²SCAN, PBEsol and RPBE, and so may be wrong. In r²SCAN its bands' parts of the mean Hall coefficient for equal paths nearly cancel, so unequal scattering could change even its sign.", "r²SCAN": 1.05, "PBEsol": 1.36, "LAK": 0.666, "HSE06": 1.52}, {"member": "Ni3Ge (Pm-3m)", "note": "In HSE06 the program warned of a possible lower state, with a gap or unpaired spins, though true metals can get that warning too. None was searched for. The mean Hall coefficient's sign depends on the scattering: r²SCAN's for equal paths is the opposite of that for equal times and the phonons' own scattering in r²SCAN, PBEsol and RPBE, and so may be wrong. In r²SCAN its bands' parts of the mean Hall coefficient for equal paths nearly cancel, so unequal scattering could change even its sign.", "r²SCAN": 0.9, "PBEsol": 1.13, "LAK": 0.534, "HSE06": 1.11, "r²SCAN with spin–orbit coupling": 0.898}, {"member": "Ni3Sn (Pm-3m)", "note": "In HSE06 the program warned of a possible lower state, with a gap or unpaired spins, though true metals can get that warning too. None was searched for. The mean Hall coefficient's sign depends on the scattering: r²SCAN's for equal paths is the opposite of that for equal times and the phonons' own scattering in r²SCAN, PBEsol and RPBE, and so may be wrong. In r²SCAN its bands' parts of the mean Hall coefficient for equal paths nearly cancel, so unequal scattering could change even its sign.", "r²SCAN": 3.21, "PBEsol": 5.74, "LAK": 1.18, "HSE06": 15.5, "r²SCAN with spin–orbit coupling": 5.28}]}, {"quantity": "the mean weak-field Hall coefficient at 295 K, for equal relaxation times, in 1e-10 m³/C", "methods_and_checks": [{"for": ["Ni3Al (Pm-3m)"], "about": "Plane-wave PAW DFT, on perfect crystals at zero pressure, some of which may really be disordered, or stable only at another pressure or temperature. The main method is r²SCAN. Every method takes the main one's 0 K lattice. The transport is semiclassical, and the scattering isn't calculated: all states are assumed to have equal times. The mean is a third of the Hall tensor's trace, and is negative for electrons. Our lab check had no magnet. In 31 nonmagnetic metals our Hall coefficients missed it: for equal paths the main method's differed from the measured ones by a median of about 60%, and had the wrong sign in 6 of the 29 that aren't near zero. Some of those measurements are themselves doubtful."}, {"for": ["Ni3Si (Pm-3m)", "Ni3Ge (Pm-3m)", "Ni3Sn (Pm-3m)"], "about": "Plane-wave PAW DFT, on perfect crystals at zero pressure, some of which may really be disordered, or stable only at another pressure or temperature. The main method is r²SCAN. Every method takes the main one's 0 K lattice. The transport is semiclassical, and the scattering isn't calculated: all states are assumed to have equal times. The mean is a third of the Hall tensor's trace, and is negative for electrons. Our Hall coefficients missed their lab check, which was fixed beforehand for equal paths. In 15 nonmagnetic compounds at room temperature, two of them silicides and none an aluminide, the main method's differed from the measured ones by a median 59%, with one sign wrong, and 5 of 14 elements' signs were wrong too. For equal times the compounds' differed by 57%, with no sign wrong. With the phonons' own scattering they differed by 39%, with no sign wrong, in the 14 that gave a value. Most of the measurements are of films or were read off figures, and three doubtful ones were left out. Other studies of three of our worst misses, which we looked for only afterwards, differ from those used by up to tenfold and lie nearer to ours, so these figures may overstate our errors up to twofold."}], "members": [{"member": "Ni3Al (Pm-3m)"}, {"member": "Ni3Si (Pm-3m)", "note": "In HSE06 the program warned of a possible lower state, with a gap or unpaired spins, though true metals can get that warning too. None was searched for. The mean Hall coefficient's sign depends on the scattering: r²SCAN's for equal paths is the opposite of that for equal times and the phonons' own scattering in r²SCAN, PBEsol and RPBE, and so may be wrong. In r²SCAN its bands' parts of the mean Hall coefficient for equal paths nearly cancel, so unequal scattering could change even its sign.", "r²SCAN": -7.27, "PBEsol": -8.39, "LAK": -6.06, "HSE06": -15.0}, {"member": "Ni3Ge (Pm-3m)", "note": "In HSE06 the program warned of a possible lower state, with a gap or unpaired spins, though true metals can get that warning too. None was searched for. The mean Hall coefficient's sign depends on the scattering: r²SCAN's for equal paths is the opposite of that for equal times and the phonons' own scattering in r²SCAN, PBEsol and RPBE, and so may be wrong. In r²SCAN its bands' parts of the mean Hall coefficient for equal paths nearly cancel, so unequal scattering could change even its sign.", "r²SCAN": -8.86, "PBEsol": -10.2, "LAK": -7.35, "HSE06": -18.1, "r²SCAN with spin–orbit coupling": -8.84}, {"member": "Ni3Sn (Pm-3m)", "note": "In HSE06 the program warned of a possible lower state, with a gap or unpaired spins, though true metals can get that warning too. None was searched for. The mean Hall coefficient's sign depends on the scattering: r²SCAN's for equal paths is the opposite of that for equal times and the phonons' own scattering in r²SCAN, PBEsol and RPBE, and so may be wrong. In r²SCAN its bands' parts of the mean Hall coefficient for equal paths nearly cancel, so unequal scattering could change even its sign.", "r²SCAN": -10.4, "PBEsol": -7.57, "LAK": -10.8, "HSE06": 18.3, "r²SCAN with spin–orbit coupling": -7.41}]}, {"quantity": "the transverse magnetoresistance at 295 K, in 10 T and for a path of 10 nm, in %", "methods_and_checks": ["Plane-wave PAW DFT, on perfect crystals at zero pressure, some of which may really be disordered, or stable only at another pressure or temperature. The main method is r²SCAN. Every method takes the main one's 0 K lattice. The transport is semiclassical, and the scattering isn't calculated: all states are assumed to have equal paths. It's a mean over three axes at right angles, and has no lab check."], "members": [{"member": "Ni3Al (Pm-3m)"}, {"member": "Ni3Si (Pm-3m)", "note": "In HSE06 the program warned of a possible lower state, with a gap or unpaired spins, though true metals can get that warning too. None was searched for.", "r²SCAN": 0.7, "PBEsol": 0.76, "LAK": 0.62, "HSE06": 0.98}, {"member": "Ni3Ge (Pm-3m)", "note": "In HSE06 the program warned of a possible lower state, with a gap or unpaired spins, though true metals can get that warning too. None was searched for.", "r²SCAN": 0.79, "PBEsol": 0.85, "LAK": 0.7, "HSE06": 1.1, "r²SCAN with spin–orbit coupling": 0.74}, {"member": "Ni3Sn (Pm-3m)", "note": "In HSE06 the program warned of a possible lower state, with a gap or unpaired spins, though true metals can get that warning too. None was searched for.", "r²SCAN": 1.2, "PBEsol": 1.4, "LAK": 0.91, "HSE06": 1.9, "r²SCAN with spin–orbit coupling": 1.2}]}, {"quantity": "the mean weak-field Hall coefficient at 295 K, for the phonons' own scattering, in 1e-10 m³/C", "methods_and_checks": ["Plane-wave PAW DFT, on perfect crystals at zero pressure, some of which may really be disordered, or stable only at another pressure or temperature. The main method is r²SCAN. The linearised Boltzmann equation was solved at 295 K, at each functional's own 0 K lattice and without spin–orbit coupling, with harmonic phonons and their couplings from density-functional perturbation theory. It leaves out thermal expansion, anharmonicity, defects and all other scattering. The mean is a third of the Hall tensor's trace, and is negative for electrons. Our Hall coefficients missed their lab check, which was fixed beforehand for equal paths. In 15 nonmagnetic compounds at room temperature, two of them silicides and none an aluminide, the main method's differed from the measured ones by a median 59%, with one sign wrong, and 5 of 14 elements' signs were wrong too. For equal times the compounds' differed by 57%, with no sign wrong. With the phonons' own scattering they differed by 39%, with no sign wrong, in the 14 that gave a value. Most of the measurements are of films or were read off figures, and three doubtful ones were left out. Other studies of three of our worst misses, which we looked for only afterwards, differ from those used by up to tenfold and lie nearer to ours, so these figures may overstate our errors up to twofold."], "members": [{"member": "Ni3Si (Pm-3m)", "note": "In HSE06 the program warned of a possible lower state, with a gap or unpaired spins, though true metals can get that warning too. None was searched for.", "r²SCAN": -8.66, "PBEsol": -10.7, "RPBE": -13.8}, {"member": "Ni3Ge (Pm-3m)", "note": "In HSE06 the program warned of a possible lower state, with a gap or unpaired spins, though true metals can get that warning too. None was searched for.", "r²SCAN": -10.9, "PBEsol": -13.5, "RPBE": -17.7}, {"member": "Ni3Sn (Pm-3m)", "note": "In HSE06 the program warned of a possible lower state, with a gap or unpaired spins, though true metals can get that warning too. None was searched for.", "r²SCAN": -20.5, "PBEsol": -22.6, "RPBE": -31.6}], "agreement": {"margin": 0.05, "all methods": {"on_each_member's_sign": {"agree": 3, "disagree": 0}, "on_each_pair's_order": {"agree": 3, "disagree": 0}}, "PBEsol against r²SCAN": {"on_each_member's_sign": {"agree": 3, "disagree": 0}, "on_each_pair's_order": {"agree": 3, "disagree": 0}, "mean_difference": -2.25, "mean_absolute_difference_as_percent_of_the_mean_size": 16.8, "mean_absolute_difference_in_changes_between_members_as_percent_of_their_mean_size": 4.7}, "RPBE against r²SCAN": {"on_each_member's_sign": {"agree": 3, "disagree": 0}, "on_each_pair's_order": {"agree": 3, "disagree": 0}, "mean_difference": -7.68, "mean_absolute_difference_as_percent_of_the_mean_size": 57.5, "mean_absolute_difference_in_changes_between_members_as_percent_of_their_mean_size": 50.3}}}]}